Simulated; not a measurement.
{"material": "amorphous Zr₄₅Cu₃₆P₁₉", "family": "amorphous metals", "design": {"base": "Zr", "second": "P", "second_percent": 19, "third": "Cu", "third_percent": 36, "fourth": null, "fourth_percent": 0}, "nominal_atomic_percent": {"Cu": 36.0, "P": 19.0, "Zr": 45.0}, "method": "One cell of this glass, which learned potentials quenched from the melt and DFT then relaxed. One cell's values scatter about the glass's. So fast a quench leaves more disorder than a real glass has, and the composition may really crystallise or unmix. VASP then calculated the cells in r²SCAN at one k-point, without spin. A cell counts as relaxed if no force is over 0.15 eV/Å. For the moduli, our DFT code relaxed the atoms of this cell further, to a tolerance of 0.01 eV/Å, in r²SCAN at one k-point, at VASP's volume and with spin treated as in VASP. No atom moved by more than 0.03 Å. Our DFT code then relaxed the atoms again under each of six strains, at ±1%. A cell gives no moduli if an atom then moves by over 0.15 Å. One k-point is coarse for a metal, so a finer mesh could move the moduli either way. The moduli are Voigt's averages, an upper bound. Neighbours are counted within the mean of their solid-angle shells (but within 0.4 Å of the sum of their covalent radii for a pair of B or P with B, Si, P or Ge), and their means are over the atoms. The mean bond length averages each kind of bond's median. The formation energy is from the elements' crystals and molecules, whose runs had their own cutoff and k-meshes, with no correction.", "check_against_measurements": {"summary": "Against measurements on amorphous metals, this method's mean error, and its root-mean-square error in a change, were: density 3% high and 9% (31 cases); Young's modulus 9% low and 17% (58 cases, and 2 with no value). Over amorphous materials of all sorts, they were 1% high and 2% for 50 bond lengths, and 1% high and 13% for 53 coordination numbers. No formation energy or thermal conductivity was compared. Magnetisations were compared almost only for alloys rich in Fe, Co and Ni. The spins start parallel, so a dilute alloy can keep a moment here and really be no ferromagnet, as Co₄₅Y₅₅ did, with 0.12 T. Moduli for which DFT relaxed the atoms under strain, as here, weren't compared with measurements. In those that were, a learned potential proposed how the atoms shift, which relaxes them less fully, and so gives stiffer values. So this record's method is probably further below measured moduli, on average, than that comparison shows.", "properties": {"density": {"bar": "missed, with an error in a change of 9%, against a bar of 5.5% and 80% for predicting no change", "least_change_taken_as_resolved": "10%"}, "Young's modulus": {"bar": "unchecked", "least_change_taken_as_resolved": "22%"}}}, "atoms_in_the_cell": {"Cu": 35, "P": 19, "Zr": 44}, "density_g_per_cm3": 6.81, "youngs_modulus_gpa": 97.815, "mean_coordination": 11.286, "mean_bond_length_angstrom": 2.855, "formation_energy_ev_per_atom": -0.544, "bulk_modulus_gpa": 127.135, "shear_modulus_gpa": 35.653, "failures": [], "structure_from_the_learned_potential": {"cubic_cell_side_angstrom": 11.857, "positions_angstrom": {"Cu": [[11.63, 7.018, 11.345], [8.412, 4.138, 2.976], [6.183, 3.457, 9.746], [5.102, 10.298, 4.717], [3.986, 2.598, 9.146], [0.982, 11.687, 10.585], [11.731, 3.233, 0.883], [6.49, 5.91, 9.81], [6.684, 10.196, 0.81], [3.072, 0.351, 9.337], [6.864, 8.297, 10.452], [8.504, 2.858, 5.17], [2.548, 0.102, 0.626], [5.68, 3.019, 7.231], [7.961, 7.887, 0.596], [4.093, 4.059, 11.226], [6.213, 10.016, 9.094], [4.567, 6.335, 3.393], [7.13, 11.118, 3.184], [9.197, 2.774, 0.919], [5.777, 7.75, 4.896], [3.615, 0.94, 6.908], [3.974, 4.667, 1.81], [5.203, 2.913, 3.24], [11.581, 6.939, 8.946], [8.26, 4.372, 10.769], [4.137, 5.981, 5.852], [7.47, 1.92, 3.026], [0.566, 0.998, 2.283], [11.269, 1.443, 9.534], [4.316, 1.428, 11.317], [4.711, 7.806, 9.766], [8.145, 0.479, 1.059], [8.406, 9.121, 8.447], [2.671, 7.584, 2.286]], "P": [[0.731, 3.661, 5.554], [9.766, 8.093, 4.148], [3.855, 1.085, 4.15], [6.438, 0.447, 11.349], [7.901, 2.086, 7.366], [7.843, 6.643, 5.798], [2.146, 10.623, 5.729], [11.665, 5.084, 2.367], [10.172, 8.596, 11.833], [6.265, 4.884, 2.386], [2.01, 4.681, 9.755], [3.487, 7.439, 7.514], [6.341, 10.676, 6.912], [10.454, 5.366, 7.759], [11.709, 10.607, 2.382], [0.524, 7.323, 5.173], [1.967, 10.004, 9.533], [10.799, 0.432, 5.819], [3.472, 7.983, 0.191]], "Zr": [[0.704, 11.71, 7.73], [6.28, 1.013, 5.34], [8.429, 10.506, 10.752], [11.508, 9.963, 4.928], [6.269, 7.647, 7.615], [10.001, 7.788, 6.828], [5.623, 6.487, 0.36], [10.31, 5.476, 4.897], [3.031, 8.238, 4.913], [6.421, 3.023, 0.552], [3.551, 3.353, 5.572], [10.832, 2.932, 3.507], [1.311, 5.644, 7.124], [4.343, 5.087, 8.429], [4.301, 10.353, 11.074], [5.873, 0.779, 8.767], [11.131, 9.622, 9.555], [8.912, 11.542, 7.463], [11.771, 7.706, 2.536], [9.616, 5.512, 0.929], [1.318, 1.215, 4.989], [7.843, 9.529, 5.154], [2.655, 2.459, 2.165], [5.048, 8.957, 2.354], [1.877, 5.367, 3.829], [8.655, 1.824, 10.041], [1.771, 2.32, 11.054], [2.47, 10.803, 3.077], [10.824, 0.491, 0.306], [11.182, 4.26, 10.065], [1.206, 9.432, 0.328], [9.558, 0.382, 3.541], [1.674, 2.674, 7.938], [5.163, 0.352, 1.948], [7.957, 4.704, 7.83], [1.11, 8.744, 7.337], [10.555, 2.74, 7.043], [6.362, 4.691, 5.041], [9.095, 6.942, 9.929], [9.228, 9.691, 2.141], [1.74, 5.511, 0.53], [7.638, 6.956, 3.098], [3.882, 10.052, 7.698], [2.155, 7.358, 9.845]]}}, "structure_relaxed_by_dft": {"cubic_cell_side_angstrom": 11.851, "positions_angstrom": {"Cu": [[11.679, 7.03, 11.36], [8.341, 4.199, 2.95], [6.165, 3.409, 9.79], [5.043, 10.388, 4.727], [3.951, 2.553, 9.123], [0.891, 11.659, 10.57], [11.831, 3.323, 0.865], [6.491, 5.871, 9.859], [6.732, 10.096, 0.904], [3.114, 0.29, 9.423], [6.892, 8.305, 10.469], [8.519, 2.922, 5.158], [2.569, 0.081, 0.524], [5.63, 2.983, 7.235], [7.976, 7.886, 0.632], [4.114, 4.012, 11.227], [6.253, 10.018, 9.055], [4.534, 6.382, 3.36], [7.227, 11.165, 3.221], [9.239, 2.814, 0.879], [5.649, 7.815, 4.935], [3.636, 1.005, 7.04], [3.988, 4.603, 1.859], [5.273, 2.833, 3.218], [11.594, 6.932, 8.927], [8.293, 4.323, 10.723], [4.03, 5.935, 5.798], [7.577, 1.922, 3.016], [0.538, 1.045, 2.354], [11.345, 1.541, 9.487], [4.352, 1.464, 11.329], [4.74, 7.797, 9.783], [8.207, 0.481, 1.084], [8.445, 9.087, 8.469], [2.578, 7.7, 2.286]], "P": [[0.701, 3.665, 5.472], [9.721, 8.106, 4.107], [3.851, 1.068, 4.13], [6.42, 0.366, 11.408], [7.878, 2.048, 7.364], [7.779, 6.613, 5.799], [2.152, 10.626, 5.706], [11.643, 5.173, 2.261], [10.126, 8.534, 11.804], [6.227, 4.882, 2.364], [1.944, 4.713, 9.687], [3.483, 7.406, 7.442], [6.282, 10.718, 6.888], [10.424, 5.316, 7.767], [11.698, 10.623, 2.4], [0.466, 7.311, 5.185], [1.965, 10.007, 9.543], [10.862, 0.366, 5.944], [3.481, 7.94, 0.19]], "Zr": [[0.815, 11.737, 7.742], [6.292, 1.07, 5.329], [8.447, 10.515, 10.762], [11.491, 9.933, 4.973], [6.27, 7.597, 7.666], [9.961, 7.714, 6.813], [5.643, 6.512, 0.415], [10.239, 5.497, 4.869], [2.926, 8.241, 4.892], [6.516, 2.936, 0.579], [3.578, 3.311, 5.543], [10.776, 3.051, 3.434], [1.289, 5.649, 7.074], [4.347, 5.063, 8.445], [4.361, 10.288, 11.099], [5.904, 0.785, 8.829], [11.084, 9.596, 9.506], [8.878, 11.469, 7.411], [11.756, 7.737, 2.555], [9.525, 5.6, 0.92], [1.281, 1.199, 4.97], [7.811, 9.527, 5.171], [2.722, 2.385, 2.121], [4.949, 8.957, 2.369], [1.849, 5.357, 3.767], [8.708, 1.738, 9.965], [1.774, 2.302, 11.011], [2.437, 10.833, 3.043], [10.848, 0.596, 0.341], [11.131, 4.222, 10.094], [1.236, 9.404, 0.332], [9.667, 0.428, 3.682], [1.631, 2.719, 7.87], [5.18, 0.264, 1.994], [7.92, 4.64, 7.809], [1.11, 8.75, 7.335], [10.529, 2.726, 6.965], [6.284, 4.677, 5.022], [9.114, 6.874, 9.909], [9.258, 9.716, 2.124], [1.89, 5.606, 0.511], [7.51, 7.011, 3.138], [3.894, 10.026, 7.682], [2.196, 7.368, 9.796]]}}, "run_times": ["tight r²SCAN relaxation in our DFT code, 6 runs (98 to 102 atoms): 26 to 215 s each on 16 vCPUs (AMD EPYC, Intel Xeon).", "r²SCAN relaxations in our DFT code at a strain of each sign, 28 runs (98 to 102 atoms): 52 to 234 s each on 16 vCPUs (AMD EPYC, Intel Xeon)."]}